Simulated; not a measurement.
{"formula": "CuInO(PO4)", "space_group": "Pnma", "property": "Bader charges", "method": {"name": "r²SCAN, with Bader's analysis of the density", "program": "our DFT code", "known_error": "In our tests on over 100 crystals, our DFT code's and VASP's mean charges of an element differed by 0.01 e in the median, and by about 0.3 e at most, in perchlorates, where our DFT code's match a calculation with all the electrons."}, "notes": ["Sites are numbered by element in the order of the structure's list, and are given only where an element's atoms differ by 0.05 e or more.", "A Bader charge is not an oxidation state: in a salt it's usually smaller, and in an alloy it also counts how the atoms share the space.", "Our own script averages the atoms' charges, and gives any maximum of the density on a bond between two like atoms of a non-metal or metalloid to those atoms.", "The remaining notes are on the crystal's structure and ground state.", "r²SCAN can choose the wrong magnetic order, or give one to a crystal that really has none."], "caution": "The crystal's structure or ground state is in some doubt; see the notes after the results.", "values": {"mean_charges_e": {"Cu": 1.23, "In": 2.07, "P": 3.89, "O": -1.44}, "charges_of_unlike_sites_e": {"O1": -1.52, "O2": -1.53, "O3": -1.2, "O4": -1.47}, "mean_basin_volumes_Å3": {"Cu": 10.2, "In": 11.8, "P": 2.8, "O": 14.0}}, "structure": {"cell": {"a": 7.84, "b": 6.645, "c": 7.277}, "sites": [["Cu", "4a", 0, 0, 0], ["In", "4c", 0.1774, 0.25, 0.2874], ["P", "4c", 0.3951, 0.25, 0.8583], ["O", "4c", 0.0681, 0.25, 0.5489], ["O", "4c", 0.2457, 0.25, 0.9925], ["O", "4c", 0.4319, 0.25, 0.3762], ["O", "8d", 0.1215, 0.563, 0.2308]], "relaxed_in": "r²SCAN", "starting_structure": "a measured one from the Crystallography Open Database"}, "ground_state": {"method": "r²SCAN", "program": "our DFT code", "energy_above_hull_meV_per_atom": 15, "magnetic_order": "antiferromagnetic"}, "notes_on_the_results": {"notes": ["The remaining notes are on the crystal's structure and ground state.", "Without a U, the gap in r²SCAN of a compound with moments on an open d shell can be several times too narrow."]}, "run_times": {"this_property": ["Our DFT code, r²SCAN single point with Bader charges (64 atoms, 54 k-points, spin-polarised): 84 s on 16 vCPUs (AMD EPYC)."]}}